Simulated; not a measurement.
{"formula": "RbKFe2I8", "space_group": "C2/m", "property": "relaxed structure and formation energy", "method": {"name": "r²SCAN+U+rVV10 (U = 2.5 eV on Fe)", "program": "our DFT code", "known_error": "On oxides and halides with a U in our tests, it missed measured formation enthalpies by 0.03 eV per atom and volumes by 2% on average. Its competing phases and elements may have used any of our builds. Put on one zero, their energies agreed within 0.13 meV per atom in nine of ten, but about one magnetic run in fifty ended in another state."}, "notes": ["A learned potential took the relaxation's first steps, and DFT finished it. No distortion of lower symmetry was looked for, except any that an order of spins or orbitals brings, so the crystal may be unstable against one.", "The values with spin–orbit coupling rest on a further run, with no atom moved and the spins started along c. All the others leave it out. In our tests on six compounds, our DFT code and VASP differed by 0.01 eV per atom on average in the coupling's effect on the formation energy.", "The hull is built from a list of measured and predicted phases of these elements, in the same method. Most of those were relaxed by a learned potential and then loosely by DFT, which in a few left the potential's cell as it was.", "The energies of the metals with a U, and of O₂, F₂ and Cl₂, each have a shift that is fitted to measured formation enthalpies.", "A label such as I1 counts that element's sites, in the structure's order.", "The formation energy is relative to bcc Rb, bcc K, Fe's fitted energy and solid I₂.", "Our list of phases has no other structure of this formula, so none was compared.", "Its gap is called direct or indirect in the zone of the magnetic cell, which is twice as large as the crystal's primitive cell and folds its bands.", "In our tests on five chlorides and bromides, the gap in r²SCAN with a U was up to 1.5 eV too narrow.", "With spin–orbit coupling a gap in r²SCAN+U+rVV10 is usually too narrow, so it needn't be nearer the real one than the gap without.", "r²SCAN+U+rVV10 can choose the wrong magnetic order, or give one to a crystal that really has none."], "caution": "Some of these results are doubtful; see the notes after them.", "structure": {"cell": {"a": 12.795, "b": 9.469, "c": 9.31, "beta": 109.03}, "sites": [["Rb", "2a", 0, 0, 0], ["K", "2c", 0, 0, 0.5], ["Fe", "4i", 0.3745, 0, 0.1986], ["I", "4i", 0.2505, 0, 0.3653], ["I", "4i", 0.2661, 0, 0.9162], ["I", "8j", 0.0075, 0.288, 0.2651]], "relaxed_in": "r²SCAN+U+rVV10 (U = 2.5 eV on Fe)", "before_relaxation": {"source": "a calculated one from the Alexandria database", "space_group": "P-3m1", "cell": {"a": 8.493, "c": 11.107}, "sites": [["Rb", "1a", 0, 0, 0], ["K", "1b", 0, 0, 0.5], ["Fe", "2d", "1/3", "2/3", 0.1853], ["I", "2d", "1/3", "2/3", 0.9589], ["I", "6i", 0.169, 0.831, 0.2641]]}}, "values": {"formation_energy_eV_per_atom": -0.704, "energy_above_hull_meV_per_atom": 96, "band_gap_eV": 1.5, "gap_is_direct": true, "least_direct_gap_eV": 1.5, "density_g_per_cm3": 3.9, "volume_Å3_per_atom": 44.43, "magnetic_order": "antiferromagnetic", "kind_of_order_is_decided_in_this_method": true, "net_moment_μB_per_formula_unit": 0.0, "formation_energy_with_spin_orbit_eV_per_atom": -0.693, "band_gap_with_spin_orbit_eV": 1.35, "dimensions_of_bonding": 3, "is_polar": false, "nearest_neighbours_Å": {"Fe–I": 2.54, "K–I": 3.52, "Rb–I": 3.66}, "neighbours": {"Rb": "8 I (4 at 3.66, 2 at 3.73 and 2 at 3.84 Å) [RbI₈ cube]", "K": "8 I (4 at 3.52, 2 at 3.80 and 2 at 4.24 Å) [distorted KI₈ cube]", "Fe": "4 I (1 at 2.54, 1 at 2.56 and 2 at 2.57 Å) [FeI₄ tetrahedron, angles 103 to 113°]", "I1": "1 Fe at 2.56 Å, 1 K at 3.80 Å and 1 Rb at 3.84 Å", "I2": "1 Fe at 2.54 Å, 1 Rb at 3.73 Å and 1 K at 4.24 Å", "I3": "1 Fe at 2.57 Å, 1 K at 3.52 Å and 1 Rb at 3.66 Å"}, "lowest_mixture_of_other_formulas": [{"formula": "FeI2", "space_group": "C2/m", "share_of_atoms": 0.5, "formation_energy_eV_per_atom": -0.431, "structure_is_from": "the Materials Project"}, {"formula": "RbI3", "space_group": "Pnma", "share_of_atoms": 0.333, "formation_energy_eV_per_atom": -0.905, "structure_is_from": "the Materials Project"}, {"formula": "KI", "space_group": "Fm-3m", "share_of_atoms": 0.167, "formation_energy_eV_per_atom": -1.693, "structure_is_from": "the Materials Project"}], "energy_above_that_mixture_meV_per_atom": 96}, "notes_on_the_results": {"notes": ["The crystal's relaxation began in space group P-3m1 with 12 atoms in the primitive cell, and didn't keep that symmetry.", "Against the structure on which the magnetic orders were first compared, the lowest one's relaxation strains the crystal by up to 28.1% and shifts atoms by up to 1.46 Å.", "Occupations of the d shells' natural orbitals, out of 1 for each spin, with U = 2.5 eV on Fe: Fe, majority 1.00 × 5 and minority 0.33, 0.32, 0.27, 0.12 × 2.", "Its band edges weren't searched for again with spin–orbit coupling, so its gap with that may be too wide."]}, "run_times": {"relaxation_and_ground_state": ["The learned potential PET-OMat, first guess at the structure, which DFT may not use (12 atoms): 9 s on 4 vCPUs (AMD EPYC).", "Our DFT code, r²SCAN+U+rVV10 single point, 5 runs (12 atoms, spin-polarised): from 22 s (18 k-points, light settings) to 49 s (18 k-points) on 4 vCPUs (Intel Xeon), summing to 2.8 min.", "Our DFT code, r²SCAN+U+rVV10 single point, 20 runs (spin-polarised, light settings): from 6 s (24 atoms, 9 k-points) to 70 s (24 atoms, 24 k-points) on 16 vCPUs, summing to 8.6 min.", "Our DFT code, r²SCAN+U+rVV10 relaxation, 10 runs (spin-polarised): from 10 s (12 atoms, 100 k-points, 2 steps) to 7.0 min (24 atoms, 72 k-points, 16 steps) on 16 vCPUs, summing to 14 min.", "Our DFT code, r²SCAN+U+rVV10 single point (12 atoms, 18 k-points, light settings): 68 s on 4 vCPUs (Intel Xeon).", "Our DFT code, r²SCAN+U+rVV10 single point with band energies, 3 runs (24 atoms, spin-polarised): from 16 s (12 k-points, bands at 13 k-points) to 3.5 min (72 k-points, bands at 49 k-points) on 16 vCPUs, summing to 4.4 min.", "Our DFT code, r²SCAN+U+rVV10+SOC single point with band energies (24 atoms, 12 k-points, bands at 13 k-points): 51 s on 16 vCPUs (AMD EPYC).", "Together these used 7.7 vCPU-hours."]}}